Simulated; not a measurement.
{"formula": "Ba2Sr2CaTi5O15", "space_group": "Pm", "property": "effective masses", "method": {"name": "r²SCAN without spin–orbit coupling or phonons, as the bare bands' conductivity masses, averaged over each edge's carriers at 300 K", "program": "The DFT code and BoltzTraP2 26.3.1", "known_error": "In our tests against HSE06 with spin–orbit coupling, r²SCAN's mean masses were 8% off for the electrons of 12 semiconductors and 13% off for the holes of nine, which were mostly too light."}, "notes": ["A carrier's mass is the harmonic mean over directions.", "The distance to the next band is the least at one k-point, among the states within 0.1 eV of the edge.", "Coordinates of k are in the reciprocal axes of the conventional cell.", "The remaining notes are on the crystal's structure and ground state.", "The gap in r²SCAN is typically 20 to 30% too narrow, by our tests."], "structure": {"cell": {"a": 8.803, "b": 3.916, "c": 8.921, "beta": 88.94}, "sites": [["Ba", "1a", 0, 0, 0], ["Ba", "1a", 0.2025, 0, 0.3991], ["Sr", "1a", 0.3994, 0, 0.7926], ["Sr", "1a", 0.599, 0, 0.19], ["Ca", "1a", 0.7883, 0, 0.5757], ["Ti", "1b", 0.0929, 0.5, 0.6942], ["Ti", "1b", 0.3037, 0.5, 0.089], ["Ti", "1b", 0.5015, 0.5, 0.4948], ["Ti", "1b", 0.6967, 0.5, 0.8871], ["Ti", "1b", 0.8947, 0.5, 0.2972], ["O", "1a", 0.1094, 0, 0.7061], ["O", "1a", 0.3115, 0, 0.1036], ["O", "1a", 0.517, 0, 0.5089], ["O", "1a", 0.7003, 0, 0.9046], ["O", "1a", 0.8968, 0, 0.3156], ["O", "1b", 0.1037, 0.5, 0.2057], ["O", "1b", 0.212, 0.5, 0.9056], ["O", "1b", 0.3102, 0.5, 0.6056], ["O", "1b", 0.419, 0.5, 0.3048], ["O", "1b", 0.5052, 0.5, 1.0025], ["O", "1b", 0.6074, 0.5, 0.7058], ["O", "1b", 0.7124, 0.5, 0.4205], ["O", "1b", 0.7968, 0.5, 0.1163], ["O", "1b", 0.9047, 0.5, 0.8061], ["O", "1b", 1.0014, 0.5, 0.5123]], "relaxed_in": "r²SCAN", "starting_structure": "a calculated one from the Materials Project"}, "values": {"electron_mass_mₑ": 0.75, "electron_masses_by_direction_mₑ": {"along b": 0.5, "at 19° from [10−1]": 0.53, "at 18° from [101]": 12}, "electron_density_of_states_mass_mₑ": 1.3, "effective_density_of_conduction_states_at_300_K_per_cm3": 3.9e+19, "conduction_bottom_at": "Γ", "distance_to_the_next_conduction_band_eV": 0.27, "hole_mass_mₑ": 1.6, "hole_masses_by_direction_mₑ": {"along b": 1.0, "at 19° from [10−1]": 1.2, "at 18° from [101]": 29}, "hole_density_of_states_mass_mₑ": 2.7, "effective_density_of_valence_states_at_300_K_per_cm3": 1.1e+20, "valence_top_at": "zone-boundary point k = (0.5, 0.5, 0.5)", "distance_to_the_next_valence_band_eV": 0.04}, "ground_state": {"method": "r²SCAN", "program": "dft", "energy_above_hull_meV_per_atom": 17, "magnetic_order": "none"}, "run_times": {"this_property": ["r²SCAN single point with band energies, 5 runs (25 atoms, 36 k-points): from 20 s (bands at 59 k-points) to 61 s (bands at 320 k-points) on 16 vCPUs (AMD EPYC), summing to 3.8 min.", "BoltzTraP2, band interpolation and Boltzmann transport (25 atoms, 10 bands, 567 irreducible k-points): 7 s on 4 vCPUs (AMD EPYC).", "Together these used 60 vCPU-minutes."]}}